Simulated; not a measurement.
{"formula": "V4SiSe4S4", "space_group": "F-43m", "property": "phonon spectrum", "method": {"name": "harmonic phonons by finite displacements in r²SCAN", "program": "The DFT code for the forces and phonopy 4.13 for the interpolation, with our own scripts for the force constants and sums", "known_error": "In our tests of r²SCAN on magnetic insulators, mostly with a U, the highest optical frequency at Γ, without any longitudinal shift, was typically 1% from the measured one and at worst 35% (17 crystals), and the entropy, which lacks the spins' part, up to 22% too low (4)."}, "notes": ["The force constants are from frozen waves at 4 distinct wavevectors, on a superlattice that is at least 14 Å across.", "Its magnetic state has less symmetry than its space group, as has any distortion that comes with it, which can split modes, and where it makes two kinds of one named point, the softer is listed.", "The sums over the modes are given whether or not the crystal survives to each temperature, and leave out anharmonicity, thermal expansion and the spins' part.", "An instability between the calculated wavevectors could be missed, as could a weak one to a uniform strain.", "The Debye temperature is that of a Debye spectrum with the same mean frequency, and can lie far from the usual one, which rests on the sound waves.", "The dispersion's lines are in the reciprocal axes of the conventional cell, and run from Γ up to the wave that doubles the primitive cell. A point with * is interpolated, which is least sure for the lowest branches, and can make a real mode imaginary. The moments make some equivalent directions unlike. Each line is only one of those, and its indices don't say which. Without the LO–TO splitting, its longitudinal modes may be too low at ζ = 0, and any interpolated point is less sure.", "The remaining notes are on the crystal's structure and ground state.", "r²SCAN can choose the wrong magnetic order, or give one to a crystal that really has none."], "caution": "Some of these results are doubtful; see the notes after them.", "structure": {"cell": {"a": 10.074}, "sites": [["V", "16e", 0.3971, 0.3971, 0.3971], ["Si", "4a", 0, 0, 0], ["Se", "16e", 0.1323, 0.1323, 0.1323], ["S", "16e", 0.6234, 0.6234, 0.6234]], "relaxed_in": "r²SCAN", "starting_structure": "a calculated one, made by putting other elements into a structure from the Materials Project or the Crystallography Open Database and relaxing it with the learned potential PET-OMat"}, "values": {"has_imaginary_modes": false, "highest_frequency_cm-1": 438, "optical_frequencies_at_gamma_cm-1": [121, 125, 125, 126, 126, 135, 141, 141, 141, 153, 154, 156, 156, 171, 183, 183, 202, 202, 228, 228, 230, 262, 268, 311, 311, 318, 319, 326, 336, 382, 382, 388, 391, 429, 429, 438], "frequencies_at_zone_boundary_cm-1": {"L": [63, 66, 94, 95, 116, 120, 126, 127, 136, 142, 147, 149, 156, 159, 163, 165, 166, 192, 196, 202, 208, 212, 216, 228, 259, 264, 310, 313, 316, 317, 325, 338, 382, 383, 388, 389, 419, 424, 434], "X": [77, 77, 99, 99, 114, 124, 125, 125, 125, 142, 144, 144, 146, 149, 176, 176, 179, 181, 198, 207, 207, 214, 218, 218, 261, 266, 310, 310, 316, 319, 325, 340, 376, 376, 389, 400, 421, 421, 430]}, "dispersion_cm-1": {"(ζ, 0, 0)": {"ζ = 0": [0, 0, 0, 121, 125, 125, 126, 126, 135, 141, 141, 141, 153, 154, 156, 156, 171, 183, 183, 202, 202, 228, 228, 230, 262, 268, 311, 311, 318, 319, 326, 336, 382, 382, 388, 391, 429, 429, 438], "ζ = 1/2*": [50, 53, 74, 114, 117, 124, 127, 128, 134, 138, 145, 152, 153, 155, 161, 162, 169, 183, 190, 203, 208, 219, 220, 230, 261, 263, 311, 312, 317, 318, 326, 337, 381, 384, 387, 387, 425, 427, 432], "ζ = 1": [80, 80, 98, 106, 112, 127, 130, 131, 135, 142, 146, 147, 148, 149, 168, 170, 178, 186, 189, 202, 203, 212, 222, 225, 259, 261, 312, 312, 316, 317, 328, 337, 377, 380, 383, 387, 422, 425, 425]}, "(ζ, ζ, 0)": {"ζ = 0": [0, 0, 0, 121, 125, 125, 126, 126, 135, 141, 141, 141, 153, 154, 156, 156, 171, 183, 183, 202, 202, 228, 228, 230, 262, 268, 311, 311, 318, 319, 326, 336, 382, 382, 388, 391, 429, 429, 438], "ζ = 1/2*": [60, 72, 98, 101, 114, 115, 125, 125, 136, 142, 146, 148, 159, 160, 163, 165, 166, 188, 192, 205, 207, 212, 217, 230, 259, 264, 310, 313, 317, 317, 325, 338, 382, 384, 387, 389, 419, 427, 431], "ζ = 1": [77, 77, 99, 99, 114, 124, 125, 125, 125, 142, 144, 144, 146, 149, 176, 176, 179, 181, 198, 207, 207, 214, 218, 218, 261, 266, 310, 310, 316, 319, 325, 340, 376, 376, 389, 400, 421, 421, 430]}, "(ζ, ζ, ζ)": {"ζ = 0": [0, 0, 0, 121, 125, 125, 126, 126, 135, 141, 141, 141, 153, 154, 156, 156, 171, 183, 183, 202, 202, 228, 228, 230, 262, 268, 311, 311, 318, 319, 326, 336, 382, 382, 388, 391, 429, 429, 438], "ζ = 1/4*": [38, 40, 70, 111, 113, 119, 125, 131, 141, 144, 147, 147, 151, 154, 158, 160, 166, 188, 189, 204, 204, 221, 223, 229, 261, 266, 310, 312, 317, 318, 326, 337, 382, 384, 387, 390, 424, 428, 435], "ζ = 1/2": [63, 66, 94, 95, 116, 120, 126, 127, 136, 142, 147, 149, 156, 159, 163, 165, 166, 192, 196, 202, 208, 212, 216, 228, 259, 264, 310, 313, 316, 317, 325, 338, 382, 383, 388, 389, 419, 424, 434]}}, "density_of_states": {"bin_width_cm-1": 25, "percent_of_modes": [0, 1, 3, 4, 10, 13, 13, 6, 11, 2, 5, 0, 11, 5, 0, 10, 4, 4]}, "mean_frequency_cm-1": 228, "mean_frequency_by_element_cm-1": {"V": 228, "Si": 344, "Se": 157, "S": 271}, "debye_temperature_of_the_mean_frequency_K": 438, "widest_gap_cm-1": 42, "branch_groups": [{"branches": 24, "range_cm-1": [0, 231], "kinetic_energy_percent": {"Se": 47, "V": 29, "S": 21}}, {"branches": 2, "range_cm-1": [259, 268], "kinetic_energy_percent": {"V": 56, "S": 36}}, {"branches": 5, "range_cm-1": [310, 328], "kinetic_energy_percent": {"S": 57, "V": 42}}, {"branches": 1, "range_cm-1": [336, 340], "kinetic_energy_percent": {"S": 62, "V": 36}}, {"branches": 4, "range_cm-1": [376, 400], "kinetic_energy_percent": {"Si": 61, "S": 22, "Se": 11}}, {"branches": 3, "range_cm-1": [418, 438], "kinetic_energy_percent": {"S": 60, "V": 37}}], "zero_point_energy_meV_per_atom": 42.4, "vibrational_free_energy_meV_per_atom": {"50 K": 42, "100 K": 40, "200 K": 26, "298 K": 2, "600 K": -111, "1000 K": -319}, "vibrational_entropy_J_per_K_mol_atoms": {"50 K": 1.9, "100 K": 7.5, "200 K": 18.7, "298 K": 27.1, "600 K": 43.5, "1000 K": 56.0}, "isochoric_heat_capacity_J_per_K_mol_atoms": {"50 K": 4.6, "100 K": 12.1, "200 K": 19.6, "298 K": 22.2, "600 K": 24.2, "1000 K": 24.7}, "isochoric_specific_heat_at_298_K_J_per_g_K": 0.427, "mean_on_site_force_constant_N_per_m": {"V": 188, "Si": 210, "Se": 133, "S": 160}, "rms_displacement_along_one_axis_at_298_K_Å": {"V": 0.084, "Si": 0.078, "Se": 0.081, "S": 0.088}, "rms_displacement_along_one_axis_at_0_K_Å": {"V": 0.044, "Si": 0.046, "Se": 0.04, "S": 0.05}}, "ground_state": {"method": "r²SCAN", "program": "dft", "energy_above_hull_meV_per_atom": 25, "magnetic_order": "antiferromagnetic", "kind_of_order_is_decided_in_this_method": false}, "notes_on_the_results": {"notes": ["With so small a gap the electrons are smeared by 0.15 eV, as a metal's are, which can put some of them across it.", "The band gap in r²SCAN is too small for Born charges, so the LO–TO splitting is left out near Γ, and the top of each band of modes may be too low. So may the highest frequency, and any gap between the bands may be too wide or not be real.", "The zone's boundary is listed only where a wave doubles the cell. The softest mode there has 43% of its kinetic energy on Se, 36% on V and 20% on S, and moves the atoms mostly across the wavevector.", "The forces are those of its calculated antiferromagnetic order at 0 K.", "The remaining notes are on the crystal's structure and ground state.", "The magnetic order is undecided, since the states that were compared may fill their orbitals differently.", "In its magnetic order, a distortion strains the crystal by up to 0.9% and shifts atoms by up to 0.02 Å, which is averaged out in the structure that is given.", "Calculated moments can open a gap as narrow as this crystal's in one that is really a metal, as r²SCAN's do in TaSe₂, though a real gap may also be wider."]}, "run_times": {"this_property": ["r²SCAN single point, 55 runs (spin-polarised): from 26 s (26 atoms, 108 k-points) to 2.5 min (52 atoms, 54 k-points) on 16 vCPUs (AMD EPYC), summing to 92 min.", "phonopy, phonon spectrum and thermal properties from given force constants (13 atoms): 2 s on 4 vCPUs (AMD EPYC).", "phonopy, phonon density of states from given force constants (13 atoms): 2 s on 4 vCPUs (AMD EPYC).", "phonopy, phonon dispersion from given force constants (13 atoms): 1 s on 4 vCPUs (AMD EPYC).", "Together these used 24 vCPU-hours."]}}